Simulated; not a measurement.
{"formula": "CaHfBi2", "space_group": "R-3m", "property": "orbital make-up of the electronic states", "method": {"name": "r²SCAN+rVV10, with Löwdin's projections of the states", "program": "our DFT code", "known_error": "In our tests on 61 crystals, our DFT code and VASP agreed within 0.05 eV on a centre and 1 point on a share nine times in ten, but another choice of orbitals often changes a share by 10 to 60% of itself, and typically moves a centre by 0.1 eV, or by 0.3 for an early metal's d and 0.7 for a metal's p."}, "notes": ["Our DFT code projects the states on free atoms' orbitals, made orthogonal by Löwdin's method, and our own script averages over energy, so counts and shares are approximate.", "A shell's centre is the mean energy of the middle 80% of its filled states, over all its element's atoms, and its marks are the means around their 10% and 90% points. Its count includes its share of the bonds, so a formally empty shell has one too.", "Energies are from the Fermi level, and states are counted down to −17 eV. A shell may have gaps between its marks, so its centre is a mean and needn't be a level. Weight in a distant band can pull a mark far out, and the centre too.", "Densities of states are of both spins, and are converged to about 5%, except beside narrow peaks and in dips. Those at the Fermi level are averaged over about 0.1 eV, so beside a steep edge they take in its tail.", "The rest of the states lies in shells that aren't named, such as most elements' outer s, or in no orbital, as between the atoms. Most metals' empty p shells aren't projected on, so their neighbours' counts and shares take in part of that weight.", "The empty d shell of Ca is projected on for the shares, and not for the counts.", "The d shell of Ca is wide enough to take in part of the neighbours' states, so its weight at the Fermi level can be too high.", "These states are calculated without spin–orbit coupling, which would split Bi 6p and Hf 5d."], "values": {"filled_shells": {"Hf 5d": {"electrons_per_atom": 2.8, "centre_eV": null, "lower_mark_eV": null, "upper_mark_eV": -1.1}, "Bi 6s": {"electrons_per_atom": 1.7, "centre_eV": -11.06, "lower_mark_eV": -11.7, "upper_mark_eV": -9.4}, "Bi 6p": {"electrons_per_atom": 4.2, "centre_eV": -2.55, "lower_mark_eV": -4.2, "upper_mark_eV": -1.1}}, "states_at_the_fermi_level_per_eV_per_atom": 0.19, "mean_states_per_eV_per_atom_in_ranges_from_the_fermi_level": {"−1.5 to 0 eV": 0.36, "−0.3 to 0 eV": 0.16, "0 to 0.3 eV": 0.22, "0 to 1.5 eV": 0.45}, "shares_at_the_fermi_level_percent": {"Hf 5d": 49, "Bi 6p": 31, "Ca 3d": 15, "the rest": 5}, "states_at_the_fermi_level_per_eV_per_atom_of_its_element": {"Ca 3d": 0.12, "Hf 5d": 0.37, "Bi 6s": 0.002, "Bi 6p": 0.12}}, "structure": {"cell": {"a": 4.277, "c": 22.177}, "sites": [["Ca", "3a", 0, 0, 0], ["Hf", "3b", 0, 0, 0.5], ["Bi", "6c", 0, 0, 0.2426]], "relaxed_in": "r²SCAN+rVV10", "starting_structure": "a calculated one from the Alexandria database"}, "ground_state": {"method": "r²SCAN+rVV10", "program": "our DFT code", "energy_above_hull_meV_per_atom": 0, "magnetic_order": "none"}, "notes_on_the_results": {"notes": ["Part of Hf 5d lies far down, among the s bands, which pull its lower mark down to −7.7 eV, and can pull its centre too, which comes out at −2.55 eV, so neither is given as a value.", "Within 1.5 eV of the Fermi level the density of states, per eV and atom and averaged over about 0.1 eV, is highest (0.80) at +0.75 eV. It stays above half of that from +0.43 to +0.97 eV. Within 1.5 eV of the Fermi level it is lowest (0.15) at −0.30 eV.", "The remaining notes are on the crystal's structure and ground state.", "Spin–orbit coupling takes the ground state's density of states at the Fermi level from 0.19 to 0.23 per eV per atom."]}, "run_times": {"this_property": ["Our DFT code, r²SCAN+rVV10 single point with density of states, 2 runs (4 atoms, 10×10×10 k-mesh, 18×18×18 k-mesh for the density of states): 17 to 18 s each on 16 vCPUs (AMD EPYC).", "Of these, the runs added for the analysis of the shells (methods run: r²SCAN+rVV10) used 4.5 vCPU-minutes.", "Of these, the runs added for the analysis of the Fermi level (methods run: r²SCAN+rVV10) used 4.8 vCPU-minutes.", "A calculation may also rest on runs that weren't added for it."]}}